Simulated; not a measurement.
{"subject": "Diffusion of one Pd adatom on Si(111), with one H on each top Si atom", "series": ["Adatoms on Si(111), with one H on each top Si atom, in which the adatom changes"], "substrate": "The cell has H₁₈Si₅₄ and one adatom, in 11.53 × 11.53 Å at 120°, and is 25.5 Å high. The slab was cut from the bulk crystal, with 3 bilayers and an H-capped back. The lowest bilayer and its H are held. Its lattice constants are r²SCAN+rVV10's. The clean slab was relaxed in each semilocal method, also from one random shake, which found nothing lower by over 0.02 eV.", "method": {"r²SCAN+rVV10": "Plane-wave PAW in the DFT code, with a cutoff of 510 eV (the middle of a smooth one), 2 × 2 k-points centred on Γ, Gaussian smearing of 0.01 eV extrapolated to zero, and a dipole correction. Spin is collinear, with a free moment. Each site and saddle is converged to 0.03 eV/Å on DFT's own forces, and each saddle's DFT curvature along its path is negative or nearly zero, unless a doubt says otherwise. Forces had an SCF tolerance of 1e-6 eV an atom, which is looser than the default. Each energy had the default, and the program's search for lower electronic states.", "rev-vdW-DF2": "Converged in the same way in the same cell, with a cutoff of 510 eV. Its points began at r²SCAN+rVV10's, and it had no search of its own for other sites or paths.", "PBEsol": "Converged in the same way in the same cell, with a cutoff of 510 eV. r²SCAN+rVV10's points didn't give its barriers, so it had a search of its own, from those paths.", "HSE06+D3(BJ)": "Single points on r²SCAN+rVV10's structures, at 510 eV, with the search for lower electronic states. D3 has its published weights, under which its coefficients can jump along a path, so the barriers are HSE06's without it. Only each route's highest saddle was repeated.", "search": "The learned potential PET-MAD-S v1.6.0, corrected to this case's 48 r²SCAN+rVV10 points, proposed the structures. From 8 unlike places it found 6 sites and traced 6 paths between sites. Exchange with the surface's atoms isn't covered. Every energy here is DFT's, but which sites a saddle joins, and the stability of each point in other directions, rest on that corrected potential. Two uncorrected potentials also relaxed starts on and between the surface's caps. DFT tried 3 proposals of theirs, which gave no site under the lowest until then. Its last rounds also let routes stop at minima beneath the surface that lie above the lowest site, and those then count among its sites.", "left_out": "The energies have no zero-point or thermal part, and no spin–orbit coupling. The cell is neutral, and the surface has no defects but those named."}, "known_errors": ["Against 87 measured barriers on flat faces, mostly of metals, r²SCAN+rVV10's median error is 26% (0.08 eV), more often too high than too low, which misses our mark of 20%. Between cases that share an adatom or a substrate and differ by over 0.1 eV, it has the right order in 169 of 186 pairs, with a mean error of 47% of the mean difference. The measurements have errors too, and those of different laboratories sometimes differ severalfold. Only 9 of them aren't on metals (Ge(001), Si(001), TiO2(110), graphene), and there the median error is 31% (0.09 eV), or 26% in PBEsol.", "Against 26 measured adsorption energies of metal atoms, nearly all on metals, r²SCAN+rVV10's median error is 26% (0.53 eV; always guessing the measured median gives 15%), and it binds too strongly in 21. That misses our mark of 10%.", "A harder search from other starts, begun on another potential, was made for 19 random cases of this sort (4 slower ones, on the less symmetric faces above all, had not ended, and may do worse). It changed 1 of 18 barriers by over 0.03 eV (+0.12 eV), and 3 more had a value in only one of the searches. Rearranged structures are only met by chance, and it met one over 0.1 eV below the usual search's lowest in 4 of those cases. In one its lowest site was 0.1 eV (3%) lower.", "Thicker or wider slabs of this sort weren't tried with an adatom."], "meanings": "An adsorption energy is from the clean slab and the free atom, and is negative where the atom binds. A barrier for hopping is the highest saddle on the lowest route that was found from the adatom's lowest site to a copy of it, less that site's energy. A structure counts as rearranged, and not as a site, if an atom of the slab has left its place, or if the adatom lies over 2 Å below where it would touch the slab from above (by covalent radii). Hydrogen isn't counted in that height, and at a site the hydrogens may have turned, and one may have left its atom, by up to 4.2 Å.", "doubts": ["Some of these results are doubtful; see the notes after them."], "energies_eV": {"barrier for hopping, in the easiest direction": {"r²SCAN+rVV10": 0.171, "rev-vdW-DF2": 0.142, "HSE06": 0.229}, "adsorption energy": {"r²SCAN+rVV10": -3.531, "rev-vdW-DF2": -3.032, "PBEsol": -3.862, "HSE06+D3(BJ)": -3.043}}, "not_found": ["The barrier for hopping in the easiest direction isn't given in PBEsol, as its search lost r²SCAN+rVV10's route beneath the surface, which happens if a minimum there falls below the site. "], "agreement_between_methods": ["The barrier for hopping spans 0.087 eV among these 3 methods, or 48% of their mean size.", "The adsorption energy spans 0.830 eV among these 4 methods, or 25% of their mean size.", "They agree on the sign of each energy that more than one of them gives."], "rates_per_second": {"about": "At 25, 100, 250 and 400 °C, for crossing one copy of that saddle from the site that its barrier counts from, by transition-state theory with no tunnelling or recrossing. Every method takes r²SCAN+rVV10's prefactors, which treat the adatom alone, on a held slab, as a quantum harmonic oscillator. The prefactors haven't been checked against measurements, and an error of 0.1 eV in a barrier changes a rate 49-fold at 25 °C and 5.6-fold at 400 °C.", "hopping, in the easiest direction": {"prefactor": "2.4e12, 2.4e12, 2.4e12, 2.4e12 (from vibrations of 2.5, 4.9 and 4.9 THz at the site, and 4.9 and 5.0 THz across the saddle)", "note": "The barrier is under 3 kT from 400 °C in r²SCAN+rVV10 and rev-vdW-DF2. The motion is then no longer by separate hops, and the rate is only a scale.", "r²SCAN+rVV10": "3.1e9, 1.2e10, 5.4e10, 1.3e11", "rev-vdW-DF2": "9.6e9, 2.9e10, 1.0e11, 2.1e11", "HSE06": "3.3e8, 2.0e9, 1.5e10, 4.7e10", "fastest_over_slowest": "30, 15, 6.9, 4.5"}}, "routes_in_r²SCAN+rVV10": {"barrier for hopping, in the easiest direction": "Routes of this height span the whole plane. On the corrected potential one of them has 6 moves, of 1.4, 0.6, 1.7, 2.0, 0.6 and 1.4 Å, and advances by (-3.9, 0.0) Å. It stops at a minimum beneath the surface. "}, "sites_and_saddles_in_r²SCAN+rVV10": {"lowest site": {"nearest_neighbours_A": "3 Si at 2.38, 3 Si at 2.45", "height_over_the_clean_slab's_outermost_atom_A": -1.32, "most_displaced_atom_of_the_slab": "H, by 0.40 Å", "adatom's_Hirshfeld_moment_muB": 0.0, "highest_filled_and_lowest_empty_level_at_the_sampled_k_points_from_the_vacuum_eV": {"r²SCAN+rVV10": [-4.66, -3.61], "HSE06+D3(BJ)": [-4.87, -3.41]}, "atoms_around_the_adatom_A": "Pd 0.00 0.00 0.00; Si 2.06 1.19 -0.12; Si -2.06 1.19 -0.12; Si 0.00 -2.38 -0.12; Si -1.98 -1.14 -0.87; Si 0.00 2.29 -0.87; Si 1.98 -1.14 -0.87; H 0.00 -2.62 1.36; H 2.27 1.31 1.36; H -2.27 1.31 1.36; Si 0.00 2.22 -3.24; Si -1.92 -1.11 -3.24; Si 1.92 -1.11 -3.24; Si 0.00 0.00 -4.04"}, "saddle of the hop": {"energy_over_the_lowest_site_eV": 0.171, "place": "beneath the surface", "nearest_neighbours_A": "3 Si at 2.39, 3 Si at 2.40", "height_over_the_clean_slab's_outermost_atom_A": -3.37, "most_displaced_atom_of_the_slab": "H, by 0.24 Å", "adatom's_Hirshfeld_moment_muB": 0.0, "highest_filled_and_lowest_empty_level_at_the_sampled_k_points_from_the_vacuum_eV": {"r²SCAN+rVV10": [-4.63, -3.67], "HSE06+D3(BJ)": [-4.84, -3.49]}, "adatom's_rough_share_of_the_motion_along_the_path": 0.93, "atoms_around_the_adatom_A": "Pd 0.00 0.00 0.00; Si 1.02 -0.59 -2.08; Si -0.99 -1.78 -1.24; Si 1.05 1.75 -1.24; Si -1.03 -1.75 1.27; Si -1.00 0.58 2.10; Si 1.00 1.77 1.27; Si -2.80 1.62 -1.18; Si 2.83 -1.63 1.12; Si -2.88 1.66 1.21; Si 0.95 -2.81 1.94; Si 2.91 0.58 1.94; Si -2.86 -0.59 -2.02; Si -0.92 2.78 -2.02; Si 2.91 -1.68 -1.24; H -0.84 0.49 3.58"}, "other site 1, beneath the surface": {"energy_over_the_lowest_site_eV": 0.029, "place": "beneath the surface", "nearest_neighbours_A": "2 Si at 2.41, 1 Si at 2.45, 1 Si at 2.55, 3 Si at 2.64, 2 Si at 2.86, 1 Si at 2.88", "height_over_the_clean_slab's_outermost_atom_A": -3.74, "most_displaced_atom_of_the_slab": "Si, by 0.20 Å", "adatom's_Hirshfeld_moment_muB": 0.0, "highest_filled_and_lowest_empty_level_at_the_sampled_k_points_from_the_vacuum_eV": {"r²SCAN+rVV10": [-4.84, -3.72]}, "atoms_around_the_adatom_A": "Pd 0.00 0.00 0.00; Si -0.17 -2.23 -0.89; Si 1.85 1.26 -0.89; Si -0.18 0.10 2.44; Si -2.08 1.20 -0.85; Si 1.77 -1.02 -1.66; Si 1.76 1.22 1.54; Si -0.18 -2.13 1.54; Si -0.14 2.33 -1.66; Si -2.09 -1.05 -1.66; Si -2.09 1.21 1.57; H -0.13 0.08 3.93"}, "other site 2, beneath the surface": {"energy_over_the_lowest_site_eV": 0.042, "place": "beneath the surface", "nearest_neighbours_A": "3 Si at 2.40, 3 Si at 2.57, 1 Si at 2.66", "height_over_the_clean_slab's_outermost_atom_A": -2.72, "most_displaced_atom_of_the_slab": "Si, by 0.13 Å", "adatom's_Hirshfeld_moment_muB": 0.0, "highest_filled_and_lowest_empty_level_at_the_sampled_k_points_from_the_vacuum_eV": {"r²SCAN+rVV10": [-4.81, -3.63]}, "atoms_around_the_adatom_A": "Pd 0.00 0.00 0.00; Si -2.03 -1.17 0.51; Si 0.00 2.34 0.51; Si 2.03 -1.17 0.51; Si -1.95 1.13 1.25; Si 0.00 -2.25 1.25; Si 1.95 1.13 1.25; Si 0.00 0.00 -2.66; Si -1.95 -1.13 -1.87; Si 0.00 2.26 -1.87; Si 1.95 -1.13 -1.87; H -1.92 1.11 2.74; H 0.00 -2.21 2.74; H 1.92 1.11 2.74"}, "other site 3": {"energy_over_the_lowest_site_eV": 0.254, "nearest_neighbours_A": "2 H at 1.82, 2 Si at 2.42, 1 Si at 2.43", "height_over_the_clean_slab's_outermost_atom_A": -0.08, "most_displaced_atom_of_the_slab": "H, by 0.14 Å", "adatom's_Bader_charge_e": -0.19, "adatom's_Hirshfeld_moment_muB": 0.0, "highest_filled_and_lowest_empty_level_at_the_sampled_k_points_from_the_vacuum_eV": {"r²SCAN+rVV10": [-4.81, -3.55]}, "atoms_around_the_adatom_A": "Pd 0.00 0.00 0.00; H 1.80 -0.27 0.15; H -1.80 -0.27 0.15; Si 1.90 -0.26 -1.47; Si -1.90 -0.26 -1.47; Si 0.00 0.90 -2.26; H 0.00 3.05 0.05; Si 0.00 3.09 -1.45; H 0.00 -3.57 0.08; Si 1.93 -2.48 -2.19; Si -1.93 -2.48 -2.19; Si 0.00 -3.57 -1.42"}}, "in_the_other_searches": {"PBEsol": {"lowest site": {"nearest_neighbours_A": "3 Si at 2.38, 3 Si at 2.44", "size_of_the_adatom's_moment_muB": 0.0}, "saddle of the easiest hop": {"nearest_neighbours_A": "2 H at 2.02, 2 Si at 2.36, 1 Si at 2.52, 1 H at 2.56, 1 Si at 2.69", "size_of_the_adatom's_moment_muB": 0.0}}}, "clean_surface": {"band_edges_on_a_Γ_centred_3x3_mesh_from_the_vacuum_eV": {"r²SCAN+rVV10": [-4.92, -3.63], "HSE06+D3(BJ)": [-5.15, -3.44]}, "the_same_at_the_k_points_of_the_adatom's_runs,_which_can_miss_the_edges": {"r²SCAN+rVV10": [-4.92, -3.63], "HSE06+D3(BJ)": [-5.15, -3.44]}}, "free_atom": {"moment_muB": {"r²SCAN+rVV10": 0.0, "rev-vdW-DF2": 0.0, "PBEsol": 0.0, "HSE06+D3(BJ)": 0.0}}, "notes_on_the_results": {"doubts": ["Its lowest site leaves the surface's caps whole. One or two starts with the atom inside the surface's bonds to H gave no converged structure with such a bond open, which doesn't rule out a lower one.", "The search met a structure in which the atom has gone beneath the surface, or displaced or reacted with its atoms, and which is 0.06 eV lower in PBEsol. So any barriers are those of a metastable adatom, and the barrier to that structure, which wasn't calculated, may be lower.", "At the lowest site the atom lies within the top layers, with six or more of their atoms around it, so it is no ordinary adatom.", "The saddle of the hop lies beneath the surface."]}, "run_times": ["r²SCAN+rVV10 relaxation of a clean slab (72 atoms): 49 s on 16 vCPUs (AMD EPYC).", "search for sites and paths on the learned potential PET-MAD-S v1.6.0 (73 atoms): 180 s on 8 vCPUs (AMD EPYC).", "r²SCAN+rVV10 single points that steer the search in the DFT code, 14 runs (73 atoms): 37 to 210 s each on 16 vCPUs (AMD EPYC, AMD EPYC 9755, Intel Xeon, Intel Xeon 6975P-C).", "search for sites and paths on the learned potential PET-MAD-S v1.6.0, corrected to the DFT points so far, 14 runs (73 atoms): 159 to 667 s each on 8 vCPUs (AMD EPYC).", "r²SCAN+rVV10 points that settle a minimum, and its search for lower states, in the DFT code, 8 runs (73 atoms): 139 to 532 s each on 16 vCPUs (AMD EPYC, Intel Xeon).", "r²SCAN+rVV10 points that settle a saddle, and its search for lower states, in the DFT code, 5 runs (73 atoms): 189 to 622 s each on 16 vCPUs (AMD EPYC, Intel Xeon, Intel Xeon 6975P-C).", "search for sites between the caps, on the learned potential PET-MAD-S v1.6.0 (73 atoms): 72 s on 16 vCPUs (AMD EPYC).", "search for sites between the caps, on the learned potential PET-OMat-S v1.0.0 (73 atoms): 40 s on 16 vCPUs (AMD EPYC).", "r²SCAN+rVV10 single point of a clean slab, with the search for lower states, in the DFT code (72 atoms): 60 s on 16 vCPUs (AMD EPYC).", "r²SCAN+rVV10 states of a free atom in the DFT code (1 atoms): 108 s on 8 vCPUs (AMD EPYC).", "r²SCAN+rVV10 single point of a clean slab, for its band edges, in the DFT code (72 atoms): 6 s on one H200.", "r²SCAN+rVV10 points that settle a minimum, and its search for lower states, in the DFT code (73 atoms): 70 s on one H100.", "rev-vdW-DF2 relaxation of a clean slab, 2 runs (72 atoms): 23 to 64 s each on 16 vCPUs (AMD EPYC).", "rev-vdW-DF2 points that settle a minimum, and its search for lower states, in the DFT code (73 atoms): 23 s on one H100.", "PBEsol relaxation of a clean slab, 2 runs (72 atoms): 12 to 44 s each on 16 vCPUs (AMD EPYC).", "PBEsol points that settle a minimum, and its search for lower states, in the DFT code (73 atoms): 37 s on one H100.", "r²SCAN+rVV10 single points for the adatom's vibrations in the DFT code, 2 runs (73 atoms): 106 to 450 s each on 16 vCPUs (Intel Xeon).", "rev-vdW-DF2 single point of a clean slab, with the search for lower states, in the DFT code (72 atoms): 39 s on 16 vCPUs (AMD EPYC).", "rev-vdW-DF2 states of a free atom in the DFT code (1 atoms): 38 s on 8 vCPUs (AMD EPYC).", "rev-vdW-DF2 points that settle a minimum, and its search for lower states, in the DFT code, 3 runs (73 atoms): 129 to 167 s each on 16 vCPUs (AMD EPYC, Intel Xeon).", "rev-vdW-DF2 points that settle a saddle, and its search for lower states, in the DFT code, 3 runs (73 atoms): 113 to 198 s each on 16 vCPUs (AMD EPYC, Intel Xeon).", "PBEsol single point of a clean slab, with the search for lower states, in the DFT code (72 atoms): 54 s on 16 vCPUs (AMD EPYC).", "PBEsol states of a free atom in the DFT code (1 atoms): 21 s on 8 vCPUs (AMD EPYC).", "PBEsol points that settle a minimum, and its search for lower states, in the DFT code, 3 runs (73 atoms): 115 to 125 s each on 16 vCPUs (AMD EPYC, Intel Xeon).", "PBEsol points that settle a saddle, and its search for lower states, in the DFT code, 4 runs (73 atoms): 108 to 279 s each on 16 vCPUs (AMD EPYC, Intel Xeon).", "PBEsol single points that steer the search in the DFT code, 5 runs (73 atoms): 126 to 220 s each on 16 vCPUs (Intel Xeon).", "HSE06+D3(BJ) single point of a clean slab, with the search for lower states, in the DFT code (72 atoms): 23 s on one H100.", "HSE06+D3(BJ) states of a free atom in the DFT code (1 atoms): 50 s on 8 vCPUs (Intel Xeon).", "HSE06+D3(BJ) single point of a clean slab, for its band edges, in the DFT code (72 atoms): 10 s on one H100.", "HSE06+D3(BJ) single points, with the search for lower states, in the DFT code (73 atoms): 60 s on one H100."]}